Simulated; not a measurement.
{"formula": "SrIr2GaGe", "space_group": "P4/nmm", "property": "plasma frequency and Fermi velocity", "method": {"name": "r²SCAN", "program": "The DFT code and BoltzTraP2 26.3.1", "known_error": "In our tests on 28 metals, its plasma frequencies missed the measured ones by 13% in the median and were mostly too high, most of all in the magnets Fe and FeSn, at 1.7 and 2.6 times the measured."}, "notes": ["BoltzTraP2 interpolated the bands from 126 irreducible k-points. The sums over the Fermi surface are at 300 K, without spin–orbit coupling. The plasma frequency is Drude's, unscreened. All electrons are taken to have one mean free path λ, which isn't calculated. Correlations that make electrons heavier are left out."], "structure": {"origin_choice": 2, "cell": {"a": 4.24, "c": 10.428}, "sites": [["Sr", "2c", 0.25, 0.25, 0.2495], ["Ir", "2a", 0.75, 0.25, 0], ["Ir", "2c", 0.25, 0.25, 0.6337], ["Ga", "2b", 0.75, 0.25, 0.5], ["Ge", "2c", 0.25, 0.25, 0.8751]], "relaxed_in": "r²SCAN", "starting_structure": "a calculated one from the Open Quantum Materials Database"}, "values": {"plasma_frequency_eV": 4.05, "rms_fermi_velocity_1e5_m_per_s": 5.84, "resistivity_times_mean_free_path_1e-16_ohm_m2": 17.7, "lowest_plasma_frequency_eV": 3.61, "highest_plasma_frequency_eV": 4.25, "resistivity_times_mean_free_path_along_best_axis_1e-16_ohm_m2": 15.6, "resistivity_times_mean_free_path_along_worst_axis_1e-16_ohm_m2": 24.3}, "ground_state": {"method": "r²SCAN", "program": "dft", "energy_above_hull_meV_per_atom": 8, "magnetic_order": "none"}, "notes_on_the_results": {"notes": ["The plasma frequency is 4.25 eV in the ab plane and 3.61 along c, with a root mean square of 4.05. On their own k-mesh, these sums have 0.34 states per eV and atom at the Fermi level.", "The resistivity times λ is 15.6 × 10⁻¹⁶ Ω m² in the ab plane and 24.3 along c, with a harmonic mean of 17.7."]}, "run_times": {"this_property": ["r²SCAN single point with band energies (10 atoms, 256 k-points, bands at 50 k-points): 11 s on 4 vCPUs (AMD EPYC).", "r²SCAN single point with band energies, 2 runs (10 atoms, 256 k-points): 11 s (bands at 126 k-points) and 14 s (bands at 320 k-points) on 16 vCPUs (AMD EPYC).", "BoltzTraP2, band interpolation and Boltzmann transport, 2 runs (10 atoms, 9 bands): 5 s (50 irreducible k-points) and 5 s (126 irreducible k-points) on 4 vCPUs (AMD EPYC).", "Together these used 8.1 vCPU-minutes."]}}